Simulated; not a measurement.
{"formula": "Sr2CaMoO6", "space_group": "C2/m", "property": "effective masses", "method": {"name": "r²SCAN without spin–orbit coupling or phonons, as the bare bands' conductivity masses, averaged over each edge's carriers at 300 K", "program": "The DFT code and BoltzTraP2 26.3.1", "known_error": "We have no test on bands as narrow as its holes', whose masses depend strongly on the functional, and whose real carriers often hop as small polarons, while in our tests the electrons' masses of 12 semiconductors were 8% off HSE06's."}, "notes": ["A carrier's mass is the harmonic mean over directions.", "The distance to the next band is the least at one k-point, among the states within 0.1 eV of the edge.", "Coordinates of k are in the reciprocal axes of the conventional cell.", "The remaining notes are on the crystal's structure and ground state.", "The gap in r²SCAN is typically 20 to 30% too narrow, by our tests."], "values": {"electron_mass_mₑ": 1.2, "electron_masses_by_direction_mₑ": {"along b": 0.78, "at 7° from c": 1.0, "at 7° from the normal to the bc plane": 3.5}, "electron_density_of_states_mass_mₑ": 1.5, "effective_density_of_conduction_states_at_300_K_per_cm3": 4.5e+19, "conduction_bottom_at": "zone-boundary point k = (1, 0, 0)", "distance_to_the_next_conduction_band_eV": 0.6, "hole_mass_mₑ": 3.7, "hole_masses_by_direction_mₑ": {"at 12° from [10−1]": 2.2, "at 23° from [101]": 5.7, "along b": 5.7}, "hole_density_of_states_mass_mₑ": 5.0, "effective_density_of_valence_states_at_300_K_per_cm3": 2.8e+20, "valence_top_at": "zone-boundary point k = (0, 0, 0.5)", "distance_to_the_next_valence_band_eV": 0.08}, "structure": {"cell": {"a": 9.947, "b": 5.778, "c": 5.852, "beta": 124.75}, "sites": [["Sr", "4i", 0.2472, 0, 0.734], ["Ca", "2a", 0, 0, 0], ["Mo", "2d", 0, 0.5, 0.5], ["O", "4i", 0.2755, 0, 0.1862], ["O", "8j", 0.0505, 0.2669, 0.3255]], "relaxed_in": "r²SCAN", "starting_structure": "a calculated one from the Alexandria database"}, "ground_state": {"method": "r²SCAN", "program": "dft", "energy_above_hull_meV_per_atom": 10, "magnetic_order": "none"}, "notes_on_the_results": {"notes": ["The remaining notes are on the crystal's structure and ground state.", "The crystal lies 10 meV per atom above another structure of this formula, a measured one (COD 1536764) in space group P2_1/c."]}, "run_times": {"this_property": ["r²SCAN single point with band energies (10 atoms, 4×4×4 k-mesh, bands at 100 k-points): 16 s on 4 vCPUs (AMD EPYC).", "r²SCAN single point with band energies, 4 runs (10 atoms, 4×4×4 k-mesh): from 8 s (bands at 291 k-points) to 9 s (bands at 320 k-points) on 16 vCPUs (AMD EPYC), summing to 33 s.", "BoltzTraP2, band interpolation and Boltzmann transport (10 atoms, 9 bands, 625 irreducible k-points): 14 s on 4 vCPUs (AMD EPYC).", "Together these used 11 vCPU-minutes."]}}